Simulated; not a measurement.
{"formula": "Ca2Pd3InGe4", "space_group": "P-4m2", "property": "plasma frequency and Fermi velocity", "method": {"name": "r²SCAN", "program": "The DFT code and BoltzTraP2 26.3.1", "known_error": "In our tests on 28 metals, its plasma frequencies missed the measured ones by 13% in the median and were mostly too high, most of all in the magnets Fe and FeSn, at 1.7 and 2.6 times the measured."}, "notes": ["BoltzTraP2 interpolated the bands from 654 irreducible k-points. The sums over the Fermi surface are at 300 K, without spin–orbit coupling. The plasma frequency is Drude's, unscreened. All electrons are taken to have one mean free path λ, which isn't calculated. Correlations that make electrons heavier are left out."], "values": {"plasma_frequency_eV": 4.99, "rms_fermi_velocity_1e5_m_per_s": 6.66, "resistivity_times_mean_free_path_1e-16_ohm_m2": 13.7, "lowest_plasma_frequency_eV": 3.94, "highest_plasma_frequency_eV": 5.44, "resistivity_times_mean_free_path_along_best_axis_1e-16_ohm_m2": 11.6, "resistivity_times_mean_free_path_along_worst_axis_1e-16_ohm_m2": 21.3}, "structure": {"cell": {"a": 4.235, "c": 10.972}, "sites": [["Ca", "2g", 0, 0.5, 0.2582], ["Pd", "1a", 0, 0, 0], ["Pd", "2g", 0, 0.5, 0.6256], ["In", "1b", 0.5, 0.5, 0], ["Ge", "1c", 0.5, 0.5, 0.5], ["Ge", "1d", 0, 0, 0.5], ["Ge", "2g", 0, 0.5, 0.8483]], "relaxed_in": "r²SCAN", "starting_structure": "a calculated one from the Alexandria database"}, "ground_state": {"method": "r²SCAN", "program": "dft", "energy_above_hull_meV_per_atom": 56, "magnetic_order": "none"}, "notes_on_the_results": {"notes": ["The plasma frequency is 5.44 eV in the ab plane and 3.94 along c, with a root mean square of 4.99. On their own k-mesh, these sums have 0.42 states per eV and atom at the Fermi level.", "The resistivity times λ is 11.6 × 10⁻¹⁶ Ω m² in the ab plane and 21.3 along c, with a harmonic mean of 13.7."]}, "run_times": {"this_property": ["r²SCAN single point with band energies (10 atoms, 256 k-points, bands at 50 k-points): 37 s on 4 vCPUs (AMD EPYC).", "r²SCAN single point with band energies, 6 runs (10 atoms, 256 k-points): from 18 s (bands at 105 k-points) to 38 s (bands at 320 k-points) on 16 vCPUs (AMD EPYC), summing to 2.9 min.", "BoltzTraP2, band interpolation and Boltzmann transport, 4 runs (10 atoms, 6 bands): from 5 s (105 irreducible k-points) to 8 s (50 irreducible k-points) on 4 vCPUs (AMD EPYC), summing to 26 s.", "Together these used 51 vCPU-minutes."]}}